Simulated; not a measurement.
{"series": "A film of a wurtzite-type crystal (0001), 8 cation planes thick, at the polar bulk's lattice, between LaO-ended LaNiO₃(001) electrodes", "what_changes": "the film", "about": "These values are gathered from the members' own records, and the series may have further members that aren't given here. A pair of members is compared in the methods that have both. The methods disagree on it if two put it in opposite orders, each by more than any stated margin, and it's otherwise too close to tell if one is within that margin. Signs are counted likewise. A percentage is null where the mean size is within the margin. Agreement between methods doesn't show that they're right.", "quantities": [{"quantity": "the electron barrier at the top electrode, with the polarisation pointing towards it, with HSE06's band edges, in eV", "methods_and_checks": ["Each is a shorted, periodic stack at 0 K, relaxed in r²SCAN+rVV10 in VASP from one domain, with interfaces that the learned potential PET-MAD proposed. The other methods are single points on that structure. The electrodes are strained onto the film, by amounts and in cells that can differ between members. An alloy is one ordered arrangement. A stack with an electrode of pure Fe, Co or Ni has collinear spin, and any other has no spin, even if it's magnetic. A barrier is the distance from the Fermi level to the film's band edge, extrapolated to its outermost cations along the straight line of the electrostatic potential at its middle's atoms, whose slope is the field. In a polar (001) fluorite that line is fitted with a tail from each face, which falls to 31% a plane, so its field is the one that the middle would have without the faces' distortions. The values with HSE06's edges are r²SCAN+rVV10's, moved by HSE06's shift of the edge in the film's bulk, so for one bulk their changes are r²SCAN+rVV10's own. These ideal interfaces miss our marks against measured ones, which are rough, oxidised and full of defects. Our 52 barriers with HSE06's edges are a mean of 0.6 eV (28%) off, counting three that we couldn't calculate as wholly wrong, and their changes between electrodes 0.47 eV (94%), with 71% of signs right. In GaN the Fermi level always came out too near the valence band, by up to 1.2 eV. In our own tests, HSE06 in the whole stack differed from its edges alone by a mean of 0.15 eV, and by up to 0.7 (25%). An electrode twice as thick moved two stacks' barriers by up to 0.07 eV (3%), and Quantum ESPRESSO matched VASP's PBEsol barriers to a mean of 0.01 eV (under 1%). Faces of nearly the same energy can have very different barriers, and the search can miss a lower one. Between HfO₂, Hf₀.₅Zr₀.₅O₂ and ZrO₂ on one electrode, beyond the usual shift between those films, 30% of the barriers differed by over 0.25 eV (14% of their mean), and the worst by 2.5 eV, which can reverse the change on switching. So such a difference may come from the face that was found, and not from the film or electrode."], "members": [{"member": "AlN", "note": "Its cell has 42 Å², with an electrode strained by up to 4%. It has doubts on a distorted electrode and carriers that may spill into the film in r²SCAN+rVV10.", "HSE06's edges on r²SCAN+rVV10's line-up": 0.27}, {"member": "GaN", "note": "Its cell has 44 Å², with an electrode strained by up to 3%. It has doubts on a distorted electrode and spin. ", "HSE06's edges on r²SCAN+rVV10's line-up": 0.97}]}, {"quantity": "the electron barrier at the top electrode, with the polarisation pointing towards it, in eV", "methods_and_checks": ["Each is a shorted, periodic stack at 0 K, relaxed in r²SCAN+rVV10 in VASP from one domain, with interfaces that the learned potential PET-MAD proposed. The other methods are single points on that structure. The electrodes are strained onto the film, by amounts and in cells that can differ between members. An alloy is one ordered arrangement. A stack with an electrode of pure Fe, Co or Ni has collinear spin, and any other has no spin, even if it's magnetic. A barrier is the distance from the Fermi level to the film's band edge, extrapolated to its outermost cations along the straight line of the electrostatic potential at its middle's atoms, whose slope is the field. In a polar (001) fluorite that line is fitted with a tail from each face, which falls to 31% a plane, so its field is the one that the middle would have without the faces' distortions. These ideal interfaces miss our marks against measured ones, which are rough, oxidised and full of defects. Our 52 barriers with HSE06's edges are a mean of 0.6 eV (28%) off, counting three that we couldn't calculate as wholly wrong, and their changes between electrodes 0.47 eV (94%), with 71% of signs right. In GaN the Fermi level always came out too near the valence band, by up to 1.2 eV. In our own tests, HSE06 in the whole stack differed from its edges alone by a mean of 0.15 eV, and by up to 0.7 (25%). An electrode twice as thick moved two stacks' barriers by up to 0.07 eV (3%), and Quantum ESPRESSO matched VASP's PBEsol barriers to a mean of 0.01 eV (under 1%). Faces of nearly the same energy can have very different barriers, and the search can miss a lower one. Between HfO₂, Hf₀.₅Zr₀.₅O₂ and ZrO₂ on one electrode, beyond the usual shift between those films, 30% of the barriers differed by over 0.25 eV (14% of their mean), and the worst by 2.5 eV, which can reverse the change on switching. So such a difference may come from the face that was found, and not from the film or electrode."], "members": [{"member": "AlN", "note": "Its cell has 42 Å², with an electrode strained by up to 4%. It has doubts on a distorted electrode and carriers that may spill into the film in r²SCAN+rVV10.", "r²SCAN+rVV10": 0.17, "PBEsol": 0.02, "LDA": 0.12, "RPBE": -0.05}, {"member": "GaN", "note": "Its cell has 44 Å², with an electrode strained by up to 3%. It has doubts on a distorted electrode and spin. ", "r²SCAN+rVV10": 0.6, "PBEsol": 0.33, "LDA": 0.37, "RPBE": 0.4}], "agreement": {"margin": 0.05, "all methods": {"on_each_member's_sign": {"agree": 1, "disagree": 0, "too_close_to_tell": 1}, "on_each_pair's_order": {"agree": 1, "disagree": 0}}, "PBEsol against r²SCAN+rVV10": {"on_each_member's_sign": {"agree": 1, "disagree": 0, "too_close_to_tell": 1}, "on_each_pair's_order": {"agree": 1, "disagree": 0}, "mean_difference": -0.21, "mean_absolute_difference_as_percent_of_the_mean_size": 54.5, "mean_absolute_difference_in_changes_between_members_as_percent_of_their_mean_size": 27.9}, "LDA against r²SCAN+rVV10": {"on_each_member's_sign": {"agree": 2, "disagree": 0}, "on_each_pair's_order": {"agree": 1, "disagree": 0}, "mean_difference": -0.14, "mean_absolute_difference_as_percent_of_the_mean_size": 36.4, "mean_absolute_difference_in_changes_between_members_as_percent_of_their_mean_size": 41.9}, "RPBE against r²SCAN+rVV10": {"on_each_member's_sign": {"agree": 1, "disagree": 0, "too_close_to_tell": 1}, "on_each_pair's_order": {"agree": 1, "disagree": 0}, "mean_difference": -0.21, "mean_absolute_difference_as_percent_of_the_mean_size": 54.5, "mean_absolute_difference_in_changes_between_members_as_percent_of_their_mean_size": 4.7}}}, {"quantity": "the electron barrier at the top electrode, with the polarisation pointing away from it, with HSE06's band edges, in eV", "methods_and_checks": ["Each is a shorted, periodic stack at 0 K, relaxed in r²SCAN+rVV10 in VASP from one domain, with interfaces that the learned potential PET-MAD proposed. The other methods are single points on that structure. The electrodes are strained onto the film, by amounts and in cells that can differ between members. An alloy is one ordered arrangement. A stack with an electrode of pure Fe, Co or Ni has collinear spin, and any other has no spin, even if it's magnetic. A barrier is the distance from the Fermi level to the film's band edge, extrapolated to its outermost cations along the straight line of the electrostatic potential at its middle's atoms, whose slope is the field. In a polar (001) fluorite that line is fitted with a tail from each face, which falls to 31% a plane, so its field is the one that the middle would have without the faces' distortions. The values with HSE06's edges are r²SCAN+rVV10's, moved by HSE06's shift of the edge in the film's bulk, so for one bulk their changes are r²SCAN+rVV10's own. These ideal interfaces miss our marks against measured ones, which are rough, oxidised and full of defects. Our 52 barriers with HSE06's edges are a mean of 0.6 eV (28%) off, counting three that we couldn't calculate as wholly wrong, and their changes between electrodes 0.47 eV (94%), with 71% of signs right. In GaN the Fermi level always came out too near the valence band, by up to 1.2 eV. In our own tests, HSE06 in the whole stack differed from its edges alone by a mean of 0.15 eV, and by up to 0.7 (25%). An electrode twice as thick moved two stacks' barriers by up to 0.07 eV (3%), and Quantum ESPRESSO matched VASP's PBEsol barriers to a mean of 0.01 eV (under 1%). Faces of nearly the same energy can have very different barriers, and the search can miss a lower one. Between HfO₂, Hf₀.₅Zr₀.₅O₂ and ZrO₂ on one electrode, beyond the usual shift between those films, 30% of the barriers differed by over 0.25 eV (14% of their mean), and the worst by 2.5 eV, which can reverse the change on switching. So such a difference may come from the face that was found, and not from the film or electrode."], "members": [{"member": "AlN", "note": "Its cell has 42 Å², with an electrode strained by up to 4%. It has doubts on a distorted electrode and carriers that may spill into the film in r²SCAN+rVV10.", "HSE06's edges on r²SCAN+rVV10's line-up": 4.68}, {"member": "GaN", "note": "Its cell has 44 Å², with an electrode strained by up to 3%. It has doubts on a distorted electrode and spin. ", "HSE06's edges on r²SCAN+rVV10's line-up": 1.89}]}, {"quantity": "the electron barrier at the top electrode, with the polarisation pointing away from it, in eV", "methods_and_checks": ["Each is a shorted, periodic stack at 0 K, relaxed in r²SCAN+rVV10 in VASP from one domain, with interfaces that the learned potential PET-MAD proposed. The other methods are single points on that structure. The electrodes are strained onto the film, by amounts and in cells that can differ between members. An alloy is one ordered arrangement. A stack with an electrode of pure Fe, Co or Ni has collinear spin, and any other has no spin, even if it's magnetic. A barrier is the distance from the Fermi level to the film's band edge, extrapolated to its outermost cations along the straight line of the electrostatic potential at its middle's atoms, whose slope is the field. In a polar (001) fluorite that line is fitted with a tail from each face, which falls to 31% a plane, so its field is the one that the middle would have without the faces' distortions. These ideal interfaces miss our marks against measured ones, which are rough, oxidised and full of defects. Our 52 barriers with HSE06's edges are a mean of 0.6 eV (28%) off, counting three that we couldn't calculate as wholly wrong, and their changes between electrodes 0.47 eV (94%), with 71% of signs right. In GaN the Fermi level always came out too near the valence band, by up to 1.2 eV. In our own tests, HSE06 in the whole stack differed from its edges alone by a mean of 0.15 eV, and by up to 0.7 (25%). An electrode twice as thick moved two stacks' barriers by up to 0.07 eV (3%), and Quantum ESPRESSO matched VASP's PBEsol barriers to a mean of 0.01 eV (under 1%). Faces of nearly the same energy can have very different barriers, and the search can miss a lower one. Between HfO₂, Hf₀.₅Zr₀.₅O₂ and ZrO₂ on one electrode, beyond the usual shift between those films, 30% of the barriers differed by over 0.25 eV (14% of their mean), and the worst by 2.5 eV, which can reverse the change on switching. So such a difference may come from the face that was found, and not from the film or electrode."], "members": [{"member": "AlN", "note": "Its cell has 42 Å², with an electrode strained by up to 4%. It has doubts on a distorted electrode and carriers that may spill into the film in r²SCAN+rVV10.", "r²SCAN+rVV10": 4.59, "PBEsol": 4.0, "LDA": 4.11, "RPBE": 4.08}, {"member": "GaN", "note": "Its cell has 44 Å², with an electrode strained by up to 3%. It has doubts on a distorted electrode and spin. ", "r²SCAN+rVV10": 1.51, "PBEsol": 1.22, "LDA": 1.28, "RPBE": 1.29}], "agreement": {"margin": 0.05, "all methods": {"on_each_member's_sign": {"agree": 2, "disagree": 0}, "on_each_pair's_order": {"agree": 1, "disagree": 0}}, "PBEsol against r²SCAN+rVV10": {"on_each_member's_sign": {"agree": 2, "disagree": 0}, "on_each_pair's_order": {"agree": 1, "disagree": 0}, "mean_difference": -0.44, "mean_absolute_difference_as_percent_of_the_mean_size": 14.4, "mean_absolute_difference_in_changes_between_members_as_percent_of_their_mean_size": 9.7}, "LDA against r²SCAN+rVV10": {"on_each_member's_sign": {"agree": 2, "disagree": 0}, "on_each_pair's_order": {"agree": 1, "disagree": 0}, "mean_difference": -0.355, "mean_absolute_difference_as_percent_of_the_mean_size": 11.6, "mean_absolute_difference_in_changes_between_members_as_percent_of_their_mean_size": 8.1}, "RPBE against r²SCAN+rVV10": {"on_each_member's_sign": {"agree": 2, "disagree": 0}, "on_each_pair's_order": {"agree": 1, "disagree": 0}, "mean_difference": -0.365, "mean_absolute_difference_as_percent_of_the_mean_size": 12.0, "mean_absolute_difference_in_changes_between_members_as_percent_of_their_mean_size": 9.4}}}, {"quantity": "the upward polarisation in the film's middle, as a share of the bulk's at the same strain, after relaxing from the upward state", "methods_and_checks": ["Each is a shorted, periodic stack at 0 K, relaxed in r²SCAN+rVV10 in VASP from one domain, with interfaces that the learned potential PET-MAD proposed. The other methods are single points on that structure. The electrodes are strained onto the film, by amounts and in cells that can differ between members. An alloy is one ordered arrangement. A stack with an electrode of pure Fe, Co or Ni has collinear spin, and any other has no spin, even if it's magnetic. The barriers' changes on switching also miss our mark. Eight are a mean of 0.7 eV (130%) from measured ones, which is worse than guessing no change. SrRuO₃'s screening length on BaTiO₃ is 2.1 and 3.4 times two measured ones. An electrode twice as thick moved two stacks' changes by 0.05 eV (14 and 10%). Faces of nearly the same energy can have very different barriers, and the search can miss a lower one. Between HfO₂, Hf₀.₅Zr₀.₅O₂ and ZrO₂ on one electrode, beyond the usual shift between those films, 30% of the barriers differed by over 0.25 eV (14% of their mean), and the worst by 2.5 eV, which can reverse the change on switching. So such a difference may come from the face that was found, and not from the film or electrode."], "members": [{"member": "AlN", "note": "Its cell has 42 Å², with an electrode strained by up to 4%. It has doubts on a distorted electrode and carriers that may spill into the film in r²SCAN+rVV10.", "r²SCAN+rVV10": 0.89}, {"member": "GaN", "note": "Its cell has 44 Å², with an electrode strained by up to 3%. It has doubts on a distorted electrode and spin. ", "r²SCAN+rVV10": 0.98}]}, {"quantity": "the top electrode's electron barrier with the polarisation pointing away from it, less that with it pointing towards it, in eV", "methods_and_checks": ["Each is a shorted, periodic stack at 0 K, relaxed in r²SCAN+rVV10 in VASP from one domain, with interfaces that the learned potential PET-MAD proposed. The other methods are single points on that structure. The electrodes are strained onto the film, by amounts and in cells that can differ between members. An alloy is one ordered arrangement. A stack with an electrode of pure Fe, Co or Ni has collinear spin, and any other has no spin, even if it's magnetic. A barrier is the distance from the Fermi level to the film's band edge, extrapolated to its outermost cations along the straight line of the electrostatic potential at its middle's atoms, whose slope is the field. In a polar (001) fluorite that line is fitted with a tail from each face, which falls to 31% a plane, so its field is the one that the middle would have without the faces' distortions. A cubic electrode on a perovskite starts from one registry in both polarities, and otherwise each polarity has its own lowest interfaces. A change in their bonding can outweigh the imperfect screening, and reverse the sign. The barriers' changes on switching also miss our mark. Eight are a mean of 0.7 eV (130%) from measured ones, which is worse than guessing no change. SrRuO₃'s screening length on BaTiO₃ is 2.1 and 3.4 times two measured ones. An electrode twice as thick moved two stacks' changes by 0.05 eV (14 and 10%). Faces of nearly the same energy can have very different barriers, and the search can miss a lower one. Between HfO₂, Hf₀.₅Zr₀.₅O₂ and ZrO₂ on one electrode, beyond the usual shift between those films, 30% of the barriers differed by over 0.25 eV (14% of their mean), and the worst by 2.5 eV, which can reverse the change on switching. So such a difference may come from the face that was found, and not from the film or electrode."], "members": [{"member": "AlN", "note": "Its cell has 42 Å², with an electrode strained by up to 4%. It has doubts on a distorted electrode and carriers that may spill into the film in r²SCAN+rVV10.", "r²SCAN+rVV10": 4.41, "PBEsol": 3.97, "LDA": 4.0, "RPBE": 4.12}, {"member": "GaN", "note": "Its cell has 44 Å², with an electrode strained by up to 3%. It has doubts on a distorted electrode and spin. ", "r²SCAN+rVV10": 0.92, "PBEsol": 0.89, "LDA": 0.91, "RPBE": 0.89}], "agreement": {"margin": 0.05, "all methods": {"on_each_member's_sign": {"agree": 2, "disagree": 0}, "on_each_pair's_order": {"agree": 1, "disagree": 0}}, "PBEsol against r²SCAN+rVV10": {"on_each_member's_sign": {"agree": 2, "disagree": 0}, "on_each_pair's_order": {"agree": 1, "disagree": 0}, "mean_difference": -0.235, "mean_absolute_difference_as_percent_of_the_mean_size": 8.8, "mean_absolute_difference_in_changes_between_members_as_percent_of_their_mean_size": 11.7}, "LDA against r²SCAN+rVV10": {"on_each_member's_sign": {"agree": 2, "disagree": 0}, "on_each_pair's_order": {"agree": 1, "disagree": 0}, "mean_difference": -0.21, "mean_absolute_difference_as_percent_of_the_mean_size": 7.9, "mean_absolute_difference_in_changes_between_members_as_percent_of_their_mean_size": 11.5}, "RPBE against r²SCAN+rVV10": {"on_each_member's_sign": {"agree": 2, "disagree": 0}, "on_each_pair's_order": {"agree": 1, "disagree": 0}, "mean_difference": -0.16, "mean_absolute_difference_as_percent_of_the_mean_size": 6.0, "mean_absolute_difference_in_changes_between_members_as_percent_of_their_mean_size": 7.4}}}, {"quantity": "the top electrode's effective screening length, in Å", "methods_and_checks": ["Each is a shorted, periodic stack at 0 K, relaxed in r²SCAN+rVV10 in VASP from one domain, with interfaces that the learned potential PET-MAD proposed. The other methods are single points on that structure. The electrodes are strained onto the film, by amounts and in cells that can differ between members. An alloy is one ordered arrangement. A stack with an electrode of pure Fe, Co or Ni has collinear spin, and any other has no spin, even if it's magnetic. A barrier is the distance from the Fermi level to the film's band edge, extrapolated to its outermost cations along the straight line of the electrostatic potential at its middle's atoms, whose slope is the field. In a polar (001) fluorite that line is fitted with a tail from each face, which falls to 31% a plane, so its field is the one that the middle would have without the faces' distortions. The effective screening length is ε₀ times the barrier's change on switching, over the displacement field's. A cubic electrode on a perovskite starts from one registry in both polarities, and otherwise each polarity has its own lowest interfaces. A change in their bonding can outweigh the imperfect screening, and reverse the sign. The barriers' changes on switching also miss our mark. Eight are a mean of 0.7 eV (130%) from measured ones, which is worse than guessing no change. SrRuO₃'s screening length on BaTiO₃ is 2.1 and 3.4 times two measured ones. An electrode twice as thick moved two stacks' changes by 0.05 eV (14 and 10%). Faces of nearly the same energy can have very different barriers, and the search can miss a lower one. Between HfO₂, Hf₀.₅Zr₀.₅O₂ and ZrO₂ on one electrode, beyond the usual shift between those films, 30% of the barriers differed by over 0.25 eV (14% of their mean), and the worst by 2.5 eV, which can reverse the change on switching. So such a difference may come from the face that was found, and not from the film or electrode."], "members": [{"member": "AlN", "note": "Its cell has 42 Å², with an electrode strained by up to 4%. It has doubts on a distorted electrode and carriers that may spill into the film in r²SCAN+rVV10.", "r²SCAN+rVV10": 0.179}, {"member": "GaN", "note": "Its cell has 44 Å², with an electrode strained by up to 3%. It has doubts on a distorted electrode and spin. ", "r²SCAN+rVV10": 0.032}]}, {"quantity": "the field along the polarisation, in MV/cm", "methods_and_checks": ["Each is a shorted, periodic stack at 0 K, relaxed in r²SCAN+rVV10 in VASP from one domain, with interfaces that the learned potential PET-MAD proposed. The other methods are single points on that structure. The electrodes are strained onto the film, by amounts and in cells that can differ between members. An alloy is one ordered arrangement. A stack with an electrode of pure Fe, Co or Ni has collinear spin, and any other has no spin, even if it's magnetic. A barrier is the distance from the Fermi level to the film's band edge, extrapolated to its outermost cations along the straight line of the electrostatic potential at its middle's atoms, whose slope is the field. In a polar (001) fluorite that line is fitted with a tail from each face, which falls to 31% a plane, so its field is the one that the middle would have without the faces' distortions. A cubic electrode on a perovskite starts from one registry in both polarities, and otherwise each polarity has its own lowest interfaces. A change in their bonding can outweigh the imperfect screening, and reverse the sign. The barriers' changes on switching also miss our mark. Eight are a mean of 0.7 eV (130%) from measured ones, which is worse than guessing no change. SrRuO₃'s screening length on BaTiO₃ is 2.1 and 3.4 times two measured ones. An electrode twice as thick moved two stacks' changes by 0.05 eV (14 and 10%). Faces of nearly the same energy can have very different barriers, and the search can miss a lower one. Between HfO₂, Hf₀.₅Zr₀.₅O₂ and ZrO₂ on one electrode, beyond the usual shift between those films, 30% of the barriers differed by over 0.25 eV (14% of their mean), and the worst by 2.5 eV, which can reverse the change on switching. So such a difference may come from the face that was found, and not from the film or electrode."], "members": [{"member": "AlN", "note": "Its cell has 42 Å², with an electrode strained by up to 4%. It has doubts on a distorted electrode and carriers that may spill into the film in r²SCAN+rVV10.", "r²SCAN+rVV10": -25.86, "PBEsol": -23.28, "LDA": -23.42, "RPBE": -24.16}, {"member": "GaN", "note": "Its cell has 44 Å², with an electrode strained by up to 3%. It has doubts on a distorted electrode and spin. ", "r²SCAN+rVV10": -5.07, "PBEsol": -4.92, "LDA": -5.02, "RPBE": -4.89}], "agreement": {"margin": 0.3, "all methods": {"on_each_member's_sign": {"agree": 2, "disagree": 0}, "on_each_pair's_order": {"agree": 1, "disagree": 0}}, "PBEsol against r²SCAN+rVV10": {"on_each_member's_sign": {"agree": 2, "disagree": 0}, "on_each_pair's_order": {"agree": 1, "disagree": 0}, "mean_difference": 1.36, "mean_absolute_difference_as_percent_of_the_mean_size": 8.8, "mean_absolute_difference_in_changes_between_members_as_percent_of_their_mean_size": 11.7}, "LDA against r²SCAN+rVV10": {"on_each_member's_sign": {"agree": 2, "disagree": 0}, "on_each_pair's_order": {"agree": 1, "disagree": 0}, "mean_difference": 1.24, "mean_absolute_difference_as_percent_of_the_mean_size": 8.1, "mean_absolute_difference_in_changes_between_members_as_percent_of_their_mean_size": 11.5}, "RPBE against r²SCAN+rVV10": {"on_each_member's_sign": {"agree": 2, "disagree": 0}, "on_each_pair's_order": {"agree": 1, "disagree": 0}, "mean_difference": 0.94, "mean_absolute_difference_as_percent_of_the_mean_size": 6.1, "mean_absolute_difference_in_changes_between_members_as_percent_of_their_mean_size": 7.3}}}]}